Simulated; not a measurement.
{"formula": "Ba2YGaTe5", "space_group": "Cmc2_1", "property": "point defect", "of": {"defect": "K on Ba's site", "site": ["Ba", "4a", 0, 0.1268, 0.3612]}, "method": {"name": "r²SCAN+rVV10 supercell at one k-point, searched from several starting structures in PBEsol, corrected for its size, and set against HSE06's band edges", "program": "VASP 6.6.1, with our DFT code for the band edges and the permittivity, and pydefect 0.10.1 for the correction", "known_error": "Twenty-four acceptors' levels were 0.26 eV from measured ones on average, and mostly too deep, and localised holes were up to 0.8 eV too deep; formation energies were 0.5 eV off for Schottky and Frenkel pairs, nearly all in halides, and a like calculation of neutral oxygen vacancies was 0.8 eV off."}, "notes": ["Only the nearest neighbours are listed, so longer bonds may be left out.", "The remaining notes are on the crystal's structure and ground state.", "Without spin–orbit coupling, a narrow gap in r²SCAN+rVV10 of a compound of Sb, Te, Hg or Tl can be too wide as well as too narrow.", "With spin–orbit coupling a gap in r²SCAN+rVV10 is usually too narrow, so it needn't be nearer the real one than the gap without."], "caution": "Some of these results are doubtful; see the notes after them.", "structure": {"cell": {"a": 4.467, "b": 20.16, "c": 14.149}, "sites": [["Ba", "4a", 0, 0.1215, 0], ["Ba", "4a", 0, 0.1268, 0.3612], ["Y", "4a", 0, 0.204, 0.6625], ["Ga", "4a", 0, 0.4405, 0.2609], ["Te", "4a", 0, 0.0439, 0.653], ["Te", "4a", 0, 0.2969, 0.0175], ["Te", "4a", 0, 0.3126, 0.3168], ["Te", "4a", 0, 0.3518, 0.6795], ["Te", "4a", 0, 0.4984, 0.9207]], "relaxed_in": "r²SCAN+rVV10", "starting_structure": "a measured one from the Crystallography Open Database"}, "values": {"host_band_gap_eV": 1.08, "stable_charges": [0, -1], "further_charges_may_be_stable": true, "transition_levels": [{"charges": "0/-1", "above_valence_band_eV": 0.19, "below_conduction_band_eV": 0.89}], "formation_energy_with_fermi_level_at_valence_band_top_eV": {"+1": 1.09, "0": 0.9, "-1": 1.09}, "formation_energy_with_fermi_level_in_mid_gap_eV": 0.55, "growth_for_these_energies": {"favours_the_defect": "most", "chemical_potentials_from_elements_at_0_K_eV": {"K": -2.27, "Ba": -4.16}, "in_equilibrium_with": ["solid BaGa₂Te₄ (structure by analogy)", "solid BaTe₂ from the Materials Project", "solid KYTe₂ from the Materials Project"]}, "unpaired_electrons": {"0": 1, "-1": 0}}, "ground_state": {"method": "r²SCAN+rVV10", "program": "our DFT code", "energy_above_hull_meV_per_atom": 0, "magnetic_order": "none"}, "notes_on_the_results": {"notes": ["Charges from +1 to −1 were calculated, in a supercell of 54 atoms whose images lie 12.1 Å apart. There, at one mean-value k-point, away from Γ, VASP relaxed ten defect structures with PBEsol, and then, with r²SCAN+rVV10, the best at each charge that the defect held. A relaxation stops, often at its first step in the second functional, once it is predicted to gain under 4 meV more in the first or 8 meV in the second, and that gain is counted. One that runs out of steps may have up to 50 meV left. The size correction (after Kumagai and Oba) uses a static permittivity of 13.4 to 14.4 by axis. Of two sites it is on the one that is lowest at a charge of −1, by 0.02 eV in PBEsol. Its other charges were started only there, and on another site its levels may differ.", "Aligned by the mean electrostatic potential, HSE06's valence-band top lies 0.23 eV below r²SCAN+rVV10's, and its conduction-band bottom 0.17 eV above r²SCAN+rVV10's, whose gap is 0.68 eV with the supercell's settings. These values leave out spin–orbit coupling, which narrows the ground state's gap by 0.23 eV. Unless it is said below, a deep level stays put while those edges move, so its depth changes by that edge's shift.", "At the level (0/−1) the hole is localised on a pair of Te that were 4.45 Å apart. Its energy is taken from the orbital that it empties, in the distorted cell with that orbital filled, since r²SCAN would spread it out, and moves with the valence-band top from r²SCAN to HSE06. In our tests holes that spread this far over their neighbours came out 0.2 to 0.3 eV too deep in a cell of the usual size. So this acceptor may really be shallow. It isn't known whether the defect can turn positive, since no starting structure put a second hole into the first one's distortion.", "At a charge of −1, it has 7 Te at 3.43 to 3.80 Å, where Ba had 7 Te at 3.43 to 3.80 Å. At a charge of 0 the defect has the localised hole. It is shared by two Te, which close from 4.45 to 4.33 Å and hold 33% and 25% of its orbital.", "At a charge of +1 it or the atoms near it can rearrange, but the best such structure that was found misses being stable by 0.19 eV where it comes nearest: it has 7 Te at 3.31 to 3.86 Å, where Ba had 7 Te at 3.43 to 3.80 Å (of which 1 Te is now 4.25 Å away), and lies 0.6 Å off the site, and 2 Te atoms have moved 0.8 Å towards the defect's site, and two Te have formed a bond of 2.88 Å.", "The following capture's numbers are only for information, and aren't settled, since the carrier is loosely trapped, and in GaN such a one's emission came out 0.8 eV too low. At a charge of 0 the defect can capture an electron from the conduction-band bottom, which frees 0.89 eV. The atoms then move, by 3.5 amu^½ Å in mass-weighted distance, and give 0.28 eV to phonons, so the emission peaks at 0.62 eV. Of that relaxation, 0.10 eV is the correction for the cell's size, mostly for the ions' polarisation beyond it. The motion and its forces are only those within the cell. By the forces that set off that motion, the phonons' mean energy is 15 meV, and so the Huang–Rhys factor is 19. That makes the band 0.15 eV wide at half its height in the cold, and 0.28 eV at 300 K. The two states' parabolas cross 0.35 eV up, which is the classical barrier to capture without light. Any error in HSE06's gap passes into these energies."]}, "run_times": {"this_property": ["Our DFT code, r²SCAN single point (18 atoms, 20 k-points): 29 s on 4 vCPUs (AMD EPYC).", "Our DFT code, r²SCAN single point (18 atoms, 81 k-points): 22 s on 16 vCPUs (AMD EPYC).", "Our DFT code, r²SCAN single point with band energies, 2 runs (18 atoms, 40 k-points): 23 s (bands at 16 k-points) and 54 s (bands at 66 k-points) on 16 vCPUs (AMD EPYC).", "Our DFT code, r²SCAN single point with band energies (18 atoms, 40 k-points, bands at 4 k-points): 37 s on 4 vCPUs (AMD EPYC 9R45).", "Our DFT code, HSE06 single point with band energies (18 atoms, 24 k-points, bands at 1 k-point): 4.0 min on 32 vCPUs (AMD EPYC).", "Our DFT code, r²SCAN DFPT Γ-point phonons, permittivity and Born charges with their ground state (18 atoms, 81 k-points, further k-points of its own for the field's response): 16 s on one H100 GPU.", "pydefect, finite-size charge corrections, 12 runs: 1 to 4 s each on 4 vCPUs (AMD EPYC), summing to 34 s.", "Its runs, timed or not, include those on the perfect crystal, and any on an element, but not those behind its hull of competing phases."]}}